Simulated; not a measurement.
{"formula": "BaZnF4", "space_group": "Cmc2_1", "property": "point defect", "of": {"defect": "K on Ba's site"}, "method": {"name": "r²SCAN supercell at one k-point, searched from several starting structures in PBEsol, relaxed in VASP, given its energies by single points in our DFT code, corrected for its size, and set against HSE06's band edges", "program": "VASP 6.6.1 for the supercells' structures, with our DFT code for their energies, our DFT code for the band edges and the permittivity, and pydefect 0.10.1 for the correction", "known_error": "Twenty-four acceptors' levels were 0.26 eV from measured ones on average, and mostly too deep, and localised holes were up to 0.8 eV too deep; formation energies were 0.5 eV off for Schottky and Frenkel pairs, nearly all in halides, and a like calculation of neutral oxygen vacancies was 0.8 eV off. All those tests but the oxygen vacancies' had VASP's energies for the supercells, and not our DFT code's. The cells weren't relaxed again in our DFT code, which would usually change the energies only slightly. A capture's relaxation and emission peak are more sensitive to that."}, "notes": ["Charges from +1 to −1 were calculated, in a supercell of 48 atoms whose images lie 9.5 Å apart. There, at one mean-value k-point, away from Γ, VASP relaxed ten defect structures with PBEsol, and then, with r²SCAN, the best at each charge that the defect held. A relaxation stops, often at its first step in the second functional, once it is predicted to gain under 4 meV more in the first or 8 meV in the second, and that gain is counted. One that runs out of steps may have up to 50 meV left. The size correction (after Kumagai and Oba) uses a static permittivity of 9.7 to 16.3 by axis.", "The remaining notes are on the crystal's structure and ground state.", "The gap of a halide in r²SCAN is typically 25 to 35% too narrow, by our tests."], "caution": "Some of these results are doubtful; see the notes after them.", "values": {"host_band_gap_eV": 7.14, "stable_charges": [0, -1], "further_charges_may_be_stable": true, "transition_levels": [{"charges": "0/-1", "above_valence_band_eV": 1.88, "below_conduction_band_eV": 5.26, "kind": "hole localised at the defect"}], "formation_energy_with_fermi_level_at_valence_band_top_eV": {"0": 0.58, "-1": 2.46}, "formation_energy_with_fermi_level_in_mid_gap_eV": -1.11, "growth_for_these_energies": {"favours_the_defect": "most", "chemical_potentials_from_elements_at_0_K_eV": {"K": -5.18, "Ba": -10.37}, "in_equilibrium_with": ["F₂ gas at 1000 K and 1 bar", "solid BaF₂ from the Materials Project", "solid Ba₆Zn₇F₂₆ from the Materials Project", "solid KZnF₃ from the Materials Project"]}, "unpaired_electrons": {"0": 1, "-1": 0}, "capture_of_a_carrier": {"charge_before": 0, "captures": "electron", "zero_phonon_line_eV": 5.26, "relaxation_energy_eV": 1.67, "mean_phonon_energy_meV": 60, "huang_rhys_factor": 27.9, "classical_barrier_to_nonradiative_capture_eV": 1.93, "emission_peak_if_radiative_eV": 3.59, "emission_width_at_300_K_eV": 0.82}}, "structure": {"cell": {"a": 4.212, "b": 14.497, "c": 5.823}, "sites": [["Ba", "4a", 0, 0.1463, 0], ["Zn", "4a", 0, 0.4122, 0.0375], ["F", "4a", 0, 0.0777, 0.5483], ["F", "4a", 0, 0.3012, 0.2394], ["F", "4a", 0, 0.3312, 0.767], ["F", "4a", 0, 0.4718, 0.3615]], "relaxed_in": "r²SCAN", "starting_structure": "a measured one from the Crystallography Open Database"}, "ground_state": {"method": "r²SCAN", "program": "our DFT code", "energy_above_hull_meV_per_atom": 2, "magnetic_order": "none"}, "notes_on_the_results": {"notes": ["Aligned by the mean electrostatic potential, HSE06's valence-band top lies 1.31 eV below r²SCAN's, and its conduction-band bottom 0.45 eV above r²SCAN's, whose gap is 5.37 eV with the supercell's settings. Unless it is said below, a deep level stays put while those edges move, so its depth changes by that edge's shift.", "The formation energies and levels are from single points in our DFT code with r²SCAN, at the same k-point, on the structures that VASP relaxed: the perfect cell's and the defect's at a charge of −1, and also as the trapped hole distorts it. The elements' energies are our DFT code's too, as the chemical potentials are. The structures, the spins, the orbitals that decide which states count and the relaxation that follows a capture are VASP's. So are r²SCAN's own gap and band edges above, and the energy by which the perfect crystal traps a carrier, which therefore compares only roughly with the energies here. Any other structure's energy is VASP's, plus the two codes' difference at the nearest of those charges.", "At the level (0/−1) the hole is localised on a single Zn (one with 6 F neighbours). Its energy is taken from the orbital that it empties, in the distorted cell with that orbital filled, since r²SCAN would spread it out, and moves with the valence-band top from r²SCAN to HSE06. It isn't known whether the defect can turn positive, since no starting structure put a second hole into the first one's distortion.", "At a charge of −1, it has 9 F at 2.64 to 3.09 Å, where Ba had 9 F at 2.64 to 3.00 Å. At a charge of 0 the defect has the localised hole. 57% of its orbital is on one Zn, with 39% in all on four F nearby. The Zn's 6 bonds to F, of 1.97 to 2.16 Å, shorten by between 0.03 and 0.16 Å.", "These energies put the crystal 2 meV per atom above its competing phases of other formulas, which is within the functional's error, so it is taken as level with them, which narrows the chemical potentials' range or fixes them.", "At a charge of 0 the defect can capture an electron from the conduction-band bottom, which frees 5.26 eV. The atoms then move, by 4.2 amu^½ Å in mass-weighted distance, and give 1.67 eV to phonons, so the emission peaks at 3.59 eV. Of that relaxation, 0.63 eV is the correction for the cell's size, mostly for the ions' polarisation beyond it. The motion and its forces are only those within the cell. By the forces that set off that motion, the phonons' mean energy is 60 meV, and so the Huang–Rhys factor is 28. That makes the band 0.75 eV wide at half its height in the cold, and 0.82 eV at 300 K. The two states' parabolas cross 1.9 eV up, which is the classical barrier to capture without light. Any error in HSE06's gap passes into these energies. Stiff modes rule the phonons' mean energy, so the Huang–Rhys factor is a lower bound. The electron is taken from its band's edge, though by this method it first traps itself in this crystal, by 0.46 eV, which would lower the zero-phonon line by as much. In our tests in GaN, this method's emission peaks were 0.15 to 0.9 eV too low.", "By this method a hole also traps itself in the perfect crystal, by 1.40 eV, so no more than the rest of its depth binds it to the defect.", "F₂ is taken as no richer than at 1000 K and 1 bar, and all else is at 0 K. With the Fermi level less than 4.68 eV below the conduction-band bottom its energy is below zero, so it would form until it had pushed the Fermi level back.", "Only the nearest neighbours are listed, so longer bonds may be left out. HSE06 often makes so wide a gap too narrow, by a few tenths of an eV or, in the widest, by over 2 eV, so levels may lie further from one edge or both than is given, and one just inside the true gap may be missed. The edges' error also passes into the formation energies of charged states, and of those with a shallow or localised carrier."]}, "run_times": {"this_property": ["Our DFT code, r²SCAN single point (12 atoms, 48 k-points): 11 s on 4 vCPUs (AMD EPYC).", "Our DFT code, HSE06 single point with band energies (12 atoms, 36 k-points, bands at 3 k-points): 51 s on 16 vCPUs (AMD EPYC).", "Our DFT code, r²SCAN single point with band energies (12 atoms, 135 k-points, bands at 4 k-points): 13 s on 4 vCPUs (AMD EPYC).", "Our DFT code, r²SCAN DFPT Γ-point phonons, permittivity and Born charges with their ground state (12 atoms, 48 k-points, further k-points of its own for the field's response): 24 s on 16 vCPUs (AMD EPYC).", "pydefect, finite-size charge corrections, 21 runs: 2 to 5 s each on 4 vCPUs (AMD EPYC), summing to 47 s.", "Our DFT code, r²SCAN single point, 3 runs (48 atoms, 1 k-point): from 17 s (charged cell) to 33 s on 4 vCPUs (Intel Xeon), summing to 70 s.", "Our DFT code, r²SCAN single point with band energies (12 atoms, 135 k-points, bands at 14 k-points): 40 s on 4 vCPUs (Intel Xeon).", "Its runs, timed or not, include those on the perfect crystal, and any on an element, but not those behind its hull of competing phases."]}}